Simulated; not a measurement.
{"formula": "EuAgScS3", "space_group": "C2/m", "property": "altermagnetism and spin splitting", "method": {"name": "r²SCAN", "program": "dft", "known_error": "Its classing of a given order agreed with a second analysis for all 137 antiferromagnets in our tests, so it is as sure as the calculated order and structure."}, "notes": ["These values belong to the calculated collinear order, which may well not be the real one, and another order would have others.", "The remaining notes are on the crystal's structure and ground state.", "r²SCAN can make the volume of a compound of divalent Eu 5% too small.", "r²SCAN can choose the wrong magnetic order in a metal."], "caution": "The crystal's structure or ground state is in some doubt; see the notes after the results.", "structure": {"cell": {"a": 16.751, "b": 3.811, "c": 8.156, "beta": 103.13}, "sites": [["Ag", "4i", 0.024, 0, 0.7134], ["Eu", "4i", 0.3649, 0, 0.9263], ["Sc", "4i", 0.3329, 0, 0.4134], ["S", "2a", 0, 0, 0], ["S", "2d", 0, 0.5, 0.5], ["S", "4i", 0.1741, 0, 0.3683], ["S", "4i", 0.1832, 0, 0.8145]], "relaxed_in": "r²SCAN", "starting_structure": "a calculated one from the Open Quantum Materials Database"}, "values": {"is_altermagnet": false, "largest_spin_moment_within_a_sphere_μB": 6.77}, "ground_state": {"method": "r²SCAN", "program": "dft", "energy_above_hull_meV_per_atom": 51, "magnetic_order": "antiferromagnetic", "kind_of_order_is_decided_in_this_method": false}, "notes_on_the_results": {"notes": ["In the calculated order, spins are parallel out to 4.41 Å, and opposed in all of the Eu–Eu pairs at 4.69 Å and in none at 5.83 Å. The real crystal's pattern can be another.", "It isn't an altermagnet, since a translation takes one spin's atoms to the other's, which makes the two spins' bands the same at every k-point. None of the orders that were searched is one.", "The remaining notes are on the crystal's structure and ground state.", "The magnetic order is undecided, since the lowest states are too close to rank with confidence.", "r²SCAN puts europium's filled 4f states too high, which often closes a gap. In that functional the crystal's electrons nearly fill whole bands, so the real one may well be a semiconductor."]}}